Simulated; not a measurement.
{"formula": "TiO2", "space_group": "P4_2/mnm", "property": "the electronic and static permittivities, Born charges and optical vibrations at Γ", "method": {"name": "the dielectric response, starting from the crystal as relaxed in PBEsol", "program": "our DFT code", "run_in": "PBEsol", "as_run": ["Our DFT code calculated the response to a field and the vibrations at Γ by perturbation theory in PBEsol, for the relaxed crystal."], "by_quantity": ["birefringence: PBEsol, of the electrons alone, at long wavelengths; in size", "refractive index: PBEsol, of the electrons alone, at long wavelengths"], "in_general": "Perturbation theory gives the electronic permittivity and, except in most magnets, the Born charges. Where it can't take the ground state's functional, another stands in. Harmonic vibrations give the ions' part. Against measurements, r²SCAN's electronic permittivity was typically 5% off (HSE06's 2%), at worst 31% high or 66% low, and the top frequency 3%. Across 120 crystals, r²SCAN's static permittivity was typically 4% off below 20, and 21% above. Our DFT code gives the electrons' response and force constants. A repeat uses VASP. Our own scripts take slopes where runs give only forces or Berry phases, impose symmetry and sum rules, find the modes, and apply Gonze and Lee's formulas."}, "notes": ["Our DFT code calculated the response to a field and the vibrations at Γ by perturbation theory in PBEsol, for the relaxed crystal."], "caution": "Some of these results are doubtful; see the notes after them.", "values": {"electronic_permittivity": 7.88, "static_permittivity": null, "refractive_index": 2.808, "birefringence": 0.252, "lowest_optical_vibration_at_Γ_in_cm⁻¹": 60, "highest_vibration_at_Γ_without_the_longitudinal_shift_in_cm⁻¹": 795, "highest_vibration_at_Γ_with_the_longitudinal_shift_in_cm⁻¹": 795}, "structure": {"cell": {"a": 4.591, "c": 2.939}, "sites": [["Ti", "2a", 0, 0, 0], ["O", "4f", 0.3044, 0.3044, 0]], "relaxed_in": "PBEsol", "starting_structure": "a measured one from the Crystallography Open Database"}, "notes_on_the_results": {"notes": ["Electronic permittivity ε∞, with the ions held: 7.40 in the plane of a and b and 8.84 along c, with a mean of 7.88. Well below the gap and above the vibrations, the mean gives a refractive index of 2.808, and the birefringence is 0.252, with the higher index for a field along c.", "Born charges in e, as means over directions: Ti +6.73 (principal values +5.26, +7.27 and +7.67), O −3.37 (principal values −4.92, −3.83 and −1.34).", "The static permittivity is too unsure to count as a result. It rests on a polar vibration so soft, at 60 cm⁻¹, that a small error in the forces would change it by more than a fifth. As calculated, the static permittivity would be 422 in the plane of a and b and 1361 along c, with a mean of 735. The polar vibrations' mean frequency, weighted by what each adds and taken over inverse squares, is only roughly 67 cm⁻¹.", "Optical vibrations at Γ, without the longitudinal shift, in cm⁻¹: 60*, 73, 88* (×2), 141, 366* (×2), 374, 415, 447 (×2), 477* (×2), 589, 795. Those marked * are infrared-active. The lowest one's kinetic energy is 60% O and 40% Ti, and the highest one's 100% O. With the field that a long polar wave brings, the polar vibrations reach 770 cm⁻¹ at most, so the highest frequency is still the 795 of one that isn't polar."], "on_the_method": {"caveats": ["The static permittivity is too unsure to count as a result. It rests on a polar vibration so soft, at 60 cm⁻¹, that a small error in the forces would change it by more than a fifth."]}}, "run_times": {"this_calculation": ["Our DFT code, PBEsol DFPT Γ-point phonons, permittivity and Born charges with their ground state (6 atoms, 216 k-points, 288-point k-mesh for the field's response in a reduced basis): 60 s on 4 vCPUs (Intel Xeon)."]}}